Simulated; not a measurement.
{"subject": "Segregation of H to the coincidence interface of Cu(111) with Al-terminated wurtzite AlN(0001)", "series": ["Guests at the coincidence interface of Cu(111) with Al-terminated wurtzite AlN(0001), in which the guest changes", "H at the interfaces of Cu (fcc), in which the other material or the faces that meet changes"], "method": "Plane-wave PAW r²SCAN, at a cutoff of 510 eV, with no spin–orbit coupling, zero-point energy or entropy. The periodic cell has 163 sites and one guest for every 0.72 nm² of the interface, 9.1 Å from its images. Its size is fixed, and its second interface, whose atoms are held, is 14.5 Å away across the Cu. The learned potential PET-MAD proposed forms at the interface from 68 starts, and from more in a second search. r²SCAN relaxed 8 of those forms, mostly the likeliest to be lowest. The perfect crystal, in a cell of 108 sites, was searched likewise. The starts had the guest both on sites and in holes, and an atom that it replaces goes to the perfect crystal. A guest beside a vacancy wasn't tried, and a large one may lie lower there. Nor was it tried on the sites of the AlN or inside that, where it may lie lower. Relaxations ran to 0.015 eV/Å, looser than the program's default, on 6 k-points with a Gaussian smearing of 0.25 eV. Each energy is a single point on 34 k-points, at a smearing of 0.15 eV, with a search for lower electronic states, extrapolated to no smearing. In those the program solves a few k-points and interpolates to the rest, which isn't its default, and the search's trials take a coarser mesh. The other cells' meshes are about as dense. The other methods are such single points on r²SCAN's lowest structures, scaled to their own volume of Cu: PBEsol (480 eV, lengths × 0.9964) and RPBE (480 eV, lengths × 1.0269). Neighbours are an element's atoms up to 1.25 times as far as its nearest. A segregation energy is a form's energy less that of the guest's lowest form in the perfect crystal, so a negative one means that the interface binds it. Whether the guest would dissolve or precipitate isn't tested.", "known_errors": "In our tests on 6 cases at interfaces, twice the area moved the lowest segregation energy by 0.04 eV on average (8% of the mean size, and at most 0.11 eV), and the change in the work of separation by 0.07 eV on average (8% of the mean size, and at most 0.18 eV). Harder searches on other potentials found a form over 0.05 eV lower, in the bulk or at the interface, in none of 20 random cases, and on the faces in 4 of 20. None of those tests had a compound wire or SiO2. ", "lab_check": "Too few measurements could be compared to pass or fail our segregation energies at interfaces. Against the only one, a loosely measured enthalpy at Al's interface with Al₂O₃, r²SCAN bound the guest too weakly, by 57% of the measured size.", "clean_interface": {"method": "r²SCAN", "surface_cells_of_wire_and_partner": [13, 9], "angle_between_their_shortest_lattice_vectors_deg": 13.9, "wire_strain_percent": 0, "partner_principal_strains_percent": [-2.2, -2.2], "wire_thickness_A": 14.5, "partner_thickness_A": 10.4, "wire_atoms_in_a_full_layer": 13, "wire_atoms_added_at_the_interface": 0, "wires_outer_layers": [{"atoms": 13, "spacing_from_the_partners_first_layer_A": 2.35}], "pairs_across_the_interface": {"Cu-Al": {"shortest_A": 2.49, "within_3.04_A": {"pairs_per_nm2": 26.4, "mean_A": 2.69}}, "Cu-N": {"shortest_A": 2.97}}, "work_of_separation_J_m2": 3.15, "work_of_parting_one_layer_within_the_wire_J_m2": 2.78, "found_by": "learned potentials' searches over translations and the number of the wire's atoms, with the lowest forms relaxed in r²SCAN. The orientation and termination were chosen, and the interface was kept sharp."}, "in_the_perfect_crystal": [{"form": "interstitial", "r²SCAN": {"nearest_site_of_the_clean_cell_A": 1.79, "guest_to_neighbours_A": {"Cu": [1.83, 1.83, 1.83, 1.83, 1.83, 1.83]}, "guest_Voronoi_volume_A3": 6.1, "largest_move_of_the_host_A": 0.04, "guest_Bader_charge_e": -0.28}}, {"form": "interstitial", "r²SCAN": {"nearest_site_of_the_clean_cell_A": 1.55, "guest_to_neighbours_A": {"Cu": [1.64, 1.64, 1.64, 1.64]}, "guest_Voronoi_volume_A3": 7.0, "largest_move_of_the_host_A": 0.09, "guest_Bader_charge_e": -0.3, "above_the_lowest_eV": 0.21}}], "at_the_interface": [{"form": "interstitial, 0.4 Å from the plane", "such_places_per_nm2": 1.39, "r²SCAN": {"nearest_site_of_the_clean_cell_A": 1.58, "guest_to_neighbours_A": {"Cu": [1.71, 1.71, 1.72], "Al": [1.78]}, "guest_Voronoi_volume_A3": 8.3, "largest_move_of_the_host_A": 0.2, "guest_Bader_charge_e": -0.6, "segregation_energy_eV": -0.38}}, {"form": "interstitial, 0.4 Å from the plane", "such_places_per_nm2": 4.17, "r²SCAN": {"nearest_site_of_the_clean_cell_A": 1.62, "guest_to_neighbours_A": {"Cu": [1.67, 1.72, 1.77], "Al": [2.14, 2.43, 2.67]}, "guest_Voronoi_volume_A3": 8.4, "largest_move_of_the_host_A": 0.11, "guest_Bader_charge_e": -0.4, "segregation_energy_eV": -0.34}}, {"form": "interstitial, 0.4 Å from the plane", "such_places_per_nm2": 4.17, "r²SCAN": {"nearest_site_of_the_clean_cell_A": 1.49, "guest_to_neighbours_A": {"Cu": [1.64, 1.72, 1.8], "Al": [1.83]}, "guest_Voronoi_volume_A3": 8.3, "largest_move_of_the_host_A": 0.19, "guest_Bader_charge_e": -0.57, "segregation_energy_eV": -0.32}}, {"form": "interstitial, 0.4 Å from the plane", "such_places_per_nm2": 4.17, "r²SCAN": {"nearest_site_of_the_clean_cell_A": 1.55, "guest_to_neighbours_A": {"Cu": [1.64, 1.75, 1.76], "Al": [1.83]}, "guest_Voronoi_volume_A3": 8.2, "largest_move_of_the_host_A": 0.16, "guest_Bader_charge_e": -0.57, "segregation_energy_eV": -0.32}}, {"form": "interstitial, 0.4 Å from the plane", "such_places_per_nm2": 4.17, "r²SCAN": {"nearest_site_of_the_clean_cell_A": 1.57, "guest_to_neighbours_A": {"Cu": [1.65, 1.73, 1.79], "Al": [1.86]}, "guest_Voronoi_volume_A3": 8.3, "largest_move_of_the_host_A": 0.16, "guest_Bader_charge_e": -0.55, "segregation_energy_eV": -0.32}}, {"form": "interstitial, 0.4 Å from the plane", "such_places_per_nm2": 4.17, "r²SCAN": {"nearest_site_of_the_clean_cell_A": 1.54, "guest_to_neighbours_A": {"Cu": [1.63, 1.7, 1.85], "Al": [1.82]}, "guest_Voronoi_volume_A3": 8.3, "largest_move_of_the_host_A": 0.18, "guest_Bader_charge_e": -0.57, "segregation_energy_eV": -0.3}}], "lowest_form": {"segregation_energy_eV": {"r²SCAN": -0.38, "RPBE": -0.34}, "agreement": "The methods agree on the sign. In r²SCAN and RPBE the interface binds the guest. They span 0.04 eV, or 11% of the largest."}, "cohesion": {"method": "The cell is parted between its two materials by 13 Å of vacuum, with a dipole correction, and relaxed. The change in the work of separation is the guest's energy on the faces less that in its lowest form at the interface (Rice and Wang's measure), so a positive one strengthens it and a negative one embrittles it. This is ideal brittle parting, with no plasticity, and it matters only as far as the guest gathers there. r²SCAN relaxed 4 of the potential's forms on the faces. The two materials stay joined at the cell's second interface.", "lab_check": "This sort missed its lab check, of the sign of a guest's effect on adhesion. With the guest in the lowest form that counted on either face, r²SCAN (in some cases r²SCAN+rVV10) had the right sign in 12 of 13 cases where it lowers a measured adhesion, and in 6 of 11 where it raises one (3 of 11 before we found values on oxides' faces unsound, and stopped counting them). With the guest kept on the wire's face those were 9 of 13 and 9 of 11. Most of the measurements are loose, and a bare face can be far more reactive than a real one.", "doubts": ["Some of these results are doubtful; see the notes after them."], "with_the_guest_on_the_face_of_the_wire": {"form": "added, 1.0 Å beyond the outermost plane of the face of Cu", "r²SCAN": {"guest_to_neighbours_A": {"Cu": [1.73, 1.73, 1.73]}, "largest_move_of_the_host_A": 0.05, "guest_Bader_charge_e": -0.3, "change_in_work_function_eV": -0.02, "segregation_energy_eV": -0.76}, "change_in_work_of_separation_eV_per_guest": {"r²SCAN": -0.38, "RPBE": -0.3}, "at_this_coverage": {"r²SCAN": {"J_m2": -0.08, "percent_of_the_clean_work": -2.7}}, "agreement": "The methods agree on the sign. In r²SCAN and RPBE it lowers the work of this parting, which isn't the easiest. They span 0.08 eV, or 21% of the largest."}, "with_the_guest_on_the_face_of_the_other_material": {"form": "added, 1.6 Å beyond the outermost plane of the face of AlN", "r²SCAN": {"guest_to_neighbours_A": {"Al": [1.59]}, "largest_move_of_the_host_A": 0.05, "guest_Bader_charge_e": -0.78, "change_in_work_function_eV": -0.02, "segregation_energy_eV": -1.57}, "change_in_work_of_separation_eV_per_guest": {"r²SCAN": -1.19, "RPBE": -1.26}, "at_this_coverage": {"r²SCAN": {"J_m2": -0.26, "percent_of_the_clean_work": -8.4}}, "agreement": "The methods agree on the sign. In r²SCAN and RPBE it lowers the work of separation of the interface. They span 0.07 eV, or 6% of the largest."}, "notes_on_the_results": {"doubts": ["In r²SCAN, PBEsol and RPBE, on the faces, the cell without the guest is magnetic, and the guest can change its moments.", "The clean Cu parts more easily within itself, so this isn't where the joint would break, and its own atoms may also gain by staying on the other face."]}}, "structure": {"about": "The lowest form at the interface, relaxed in r²SCAN, in Å, from the guest outwards. The interface is normal to z.", "cell": [[8.849, 2.19, 0.0], [-6.321, 6.569, 0.0], [0.0, 0.0, 24.834]], "atoms": "H 0.00 0.00 0.00; Cu 1.33 0.77 -0.76; Cu -1.34 0.75 -0.76; Cu 0.01 -1.54 -0.76; Al 0.01 0.02 1.78; N -1.27 -1.20 2.27; N 1.71 -0.48 2.27; N -0.40 1.74 2.26; Cu -0.02 2.94 -0.81; Cu -2.54 -1.50 -0.81; Cu 2.56 -1.47 -0.82; Cu -0.01 1.45 -2.86; Cu -1.26 -0.74 -2.86; Cu 1.26 -0.73 -2.86; Al -0.82 -2.89 1.59; Al -2.09 2.19 1.59; Al 2.94 0.75 1.59; Al -2.96 -0.70 1.59; Al 2.12 -2.19 1.59; Al 0.87 2.96 1.59; Cu 2.52 2.92 -0.67; Cu -3.80 0.72 -0.68; Cu 1.27 -3.66 -0.68; Cu -2.54 2.93 -0.79; Cu 3.81 0.72 -0.79; Cu -1.28 -3.67 -0.78; Cu 2.53 1.46 -2.84; Cu -2.53 1.45 -2.84; Cu 0.00 -2.92 -2.84; N 0.86 -3.39 2.26; N -3.36 0.99 2.26; N 2.54 2.46 2.26; Al -1.27 -1.20 4.17; Al 1.71 -0.47 4.17; Al -0.41 1.74 4.17; N 0.01 0.02 4.75; Cu 1.27 3.64 -2.85; Cu -3.78 -0.73 -2.85; Cu 2.52 -2.92 -2.85; Cu -1.27 3.64 -2.89; Cu -2.52 -2.93 -2.89; Cu 3.79 -0.72 -2.89; Cu 0.00 0.00 -4.92; N 4.63 0.27 2.25; N 3.81 -2.67 2.25; Cu 5.06 -1.47 -0.88; Al 0.86 -3.39 4.16; Al -3.36 0.99 4.16; Al 2.54 2.46 4.16; Al -5.04 1.48 1.60; Al 5.07 -1.44 1.61; Cu -2.52 0.00 -4.91; Cu 1.27 2.19 -4.91; Cu 1.27 -2.19 -4.91; Cu -1.25 -2.19 -4.92; Cu -1.26 2.18 -4.92; Cu 2.53 0.01 -4.92; N -0.83 -2.90 4.77; N -2.94 -0.71 4.78; N 2.12 -2.17 4.78; N -2.10 2.21 4.77; N 2.96 0.75 4.77; N 0.86 2.94 4.78; Cu -5.06 1.46 -2.79; Al 3.80 -2.66 4.15; Al 4.64 0.27 4.15; Cu -3.79 2.18 -4.89; Cu 3.79 -2.19 -4.93; Al 0.01 0.02 6.66; Cu -5.06 0.00 -4.89; Cu 5.06 0.01 -4.93; N 5.07 -1.44 4.76; N -5.05 1.48 4.77; Cu 0.01 -1.45 -6.97; Cu -1.26 0.73 -6.98; Cu 1.27 0.74 -6.97; Al -0.83 -2.90 6.68; Al -2.94 -0.71 6.68; Al 2.12 -2.17 6.68; Al -2.10 2.21 6.67; Al 2.96 0.75 6.67; Al 0.86 2.94 6.68; N 6.76 -1.91 2.25; N -1.25 -1.19 7.29; N 1.69 -0.46 7.28; N -0.41 1.72 7.28; Cu -2.52 -1.45 -6.98; Cu 2.53 -1.45 -6.98; Cu 0.00 2.92 -6.98; Cu -3.79 0.73 -6.96; Cu 1.27 -3.64 -6.96; Cu 2.53 2.93 -6.96; Cu -1.25 -3.64 -6.98; Cu -2.52 2.92 -6.98; Cu 3.80 0.74 -6.98; N 0.86 -3.39 7.29; N -3.37 0.99 7.29; N 2.54 2.46 7.29; Al 6.76 -1.92 4.15; Cu -6.31 2.19 -4.89; Cu 6.33 -2.19 -4.93; Al -5.04 1.48 6.67; Al 5.07 -1.44 6.67; N 3.80 -2.66 7.26; N 4.65 0.27 7.26; Cu 5.06 -1.45 -6.99; Cu -1.25 -0.72 -9.03; Cu 1.27 -0.72 -9.03; Cu 0.01 1.47 -9.04; Al -1.25 -1.20 9.19; Al 1.70 -0.46 9.19; Al -0.41 1.72 9.19; Cu 0.00 -2.90 -9.02; Cu -2.51 1.47 -9.03; Cu 2.54 1.46 -9.03; Cu -3.78 -0.72 -9.03; Cu 2.54 -2.90 -9.03; Cu 1.27 3.66 -9.03; Cu -2.52 -2.91 -9.05; Al 0.85 -3.39 9.19; Al -3.36 1.00 9.19; Cu -1.25 3.66 -9.05; Cu 3.80 -0.72 -9.05; Al 2.54 2.45 9.19; N 0.01 0.02 9.86; N 6.76 -1.93 7.26; N -2.94 -0.71 9.77; N 2.12 -2.17 9.77; N -0.83 -2.91 9.78; N 0.85 2.94 9.77; N -2.10 2.21 9.78; N 2.97 0.75 9.78; Al 3.80 -2.65 9.17; Al 4.65 0.26 9.17; Cu -5.05 1.47 -9.02; N 5.07 -1.44 9.70; Cu 0.01 0.02 -11.10; N -5.05 1.48 9.88; Cu 1.26 -2.18 -11.10; Cu -2.51 0.04 -11.10; Cu 1.29 2.20 -11.10; Cu -1.28 -2.14 -11.11; Cu -1.21 2.22 -11.12; Cu 2.53 -0.03 -11.11; Al 6.75 -1.93 9.17; Cu 0.02 -1.40 11.68; Cu -1.22 0.72 11.68; Cu 1.24 0.74 11.68; Cu -3.76 2.21 -11.06; Cu 3.82 -2.19 -11.14; Cu -2.63 -1.35 11.66; Cu 2.52 -1.58 11.66; Cu 0.14 3.00 11.66; Cu -5.06 0.00 -11.06; Cu 5.05 0.02 -11.14; Cu -1.19 -3.48 11.68; Cu -2.42 2.81 11.68; Cu 3.64 0.73 11.68; Cu 1.33 -3.68 11.75; Cu -3.85 0.73 11.75; Cu 2.56 3.02 11.75; Cu 5.07 -1.44 11.66; Cu -6.32 2.23 -11.06; Cu 6.34 -2.15 -11.14"}, "notes_on_the_results": {"doubts": ["In PBEsol, at the interface, there's no value. Another form or spin state lies over 0.05 eV below r²SCAN's lowest there, in that method."]}, "run_times": ["relaxations with the learned potential PET-MAD, which propose the guest's sites, 4 runs (108 to 163 atoms): 102 to 460 s each on 16 vCPUs (AMD EPYC, Intel Xeon).", "r²SCAN relaxation, 14 runs (108 to 164 atoms): 88 to 806 s each on 8 vCPUs (AMD EPYC, Intel Xeon).", "r²SCAN single point, with a search for lower electronic states, in the DFT code (108 atoms): 36 s on one H200.", "r²SCAN single point, with a search for lower electronic states, in the DFT code, 8 runs (109 to 164 atoms): 390 to 2,123 s each on 16 vCPUs (AMD EPYC, Intel Xeon).", "PBEsol stresses of the perfect crystal, for its lattice, in the DFT code (1 atoms): 4 s on 16 vCPUs (AMD EPYC).", "PBEsol single point, with a search for lower electronic states, in the DFT code, 2 runs (108 to 109 atoms): 22 s each on one H200.", "RPBE stresses of the perfect crystal, for its lattice, in the DFT code (1 atoms): 5 s on 16 vCPUs (AMD EPYC).", "RPBE single point, with a search for lower electronic states, in the DFT code (109 atoms): 28 s on one H200.", "RPBE single point, with a search for lower electronic states, in the DFT code, 5 runs (108 to 164 atoms): 30 to 86 s each on one H100.", "r²SCAN single point, with a search for lower electronic states, in the DFT code, 4 runs (163 to 164 atoms): 50 to 120 s each on one H100.", "PBEsol single point, with a search for lower electronic states, in the DFT code, 4 runs (163 to 164 atoms): 31 to 81 s each on one H100.", "PBEsol single point, with a search for lower electronic states, in the DFT code (163 atoms): 1,280 s on 16 vCPUs (AMD EPYC).", "RPBE single point, with a search for lower electronic states, in the DFT code (163 atoms): 854 s on 16 vCPUs (Intel Xeon).", "r²SCAN relaxation, 7 runs (163 to 164 atoms): 28 to 76 s each on one H100."]}